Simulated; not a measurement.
{"formula": "Li4WO5", "space_group": "P-1", "property": "point defect", "of": {"defect": "Ta on W's site"}, "method": {"name": "HSE06 supercell at one k-point, with the atoms held where r²SCAN left them after a search in PBEsol, and corrected for its size", "program": "VASP 6.6.1, with our DFT code for the band gap and the permittivities, and pydefect 0.10.1 for the correction", "known_error": "Only two deep acceptors' levels were checked, which were 0.06 and 0.13 eV deeper than measured; it binds localised holes less deeply than our study in r²SCAN, by up to 2 eV in the widest gaps."}, "notes": ["Charges from +3 to −1 were calculated, in a supercell of 100 atoms whose images lie 10.1 Å apart. There, at one mean-value k-point, away from Γ, VASP relaxed 16 defect structures with PBEsol, and then, with r²SCAN, the best at each charge that the defect held. A relaxation stops, often at its first step in the second functional, once it is predicted to gain under 4 meV more in the first or 8 meV in the second, and that gain is counted. One that runs out of steps may have up to 50 meV left. The size correction (after Kumagai and Oba) uses a static permittivity of 15 to 23 by axis.", "Where Ta has a partly filled d or f shell, its levels are less sure, since its structures and spins come from semilocal functionals, and a hybrid too can misplace such a shell.", "This Ta has no valence electron left to give once the defect's charge is −1, so at +1 the further holes are on the host's atoms. Only the nearest neighbours are listed, so longer bonds may be left out.", "In such a compound of W, HSE06's gap may be too wide as well as too narrow, and the levels' depths err with it.", "Spin–orbit coupling is left out, though it is strong in the 5d shell of Ta, so any level or spin that involves that shell is less sure.", "The remaining notes are on the crystal's structure and ground state.", "In a wide-gap oxide of Ti, V, Nb, Ta, Mo or W, the gap in r²SCAN is typically 0 to 15% below the measured edge of absorption, by our tests."], "caution": "Some of these results are doubtful; see the notes after them.", "values": {"host_band_gap_eV": 5.06, "stable_charges": null, "transition_levels": [{"charges": "+2/+1", "above_valence_band_eV": null, "below_conduction_band_eV": null}, {"charges": "+1/0", "above_valence_band_eV": null, "below_conduction_band_eV": null}, {"charges": "0/-1", "above_valence_band_eV": 0.97, "below_conduction_band_eV": 4.09}]}, "structure": {"cell": {"a": 5.059, "b": 5.094, "c": 7.703, "alpha": 108.5, "beta": 101.8, "gamma": 101.29}, "sites": [["Li", "1a", 0, 0, 0], ["Li", "1f", 0.5, 0, 0.5], ["Li", "2i", 0.0703, 0.1929, 0.6977], ["Li", "2i", 0.1945, 0.3846, 0.3893], ["Li", "2i", 0.2788, 0.5965, 0.0982], ["W", "2i", 0.3917, 0.7795, 0.7821], ["O", "2i", 0.0737, 0.6094, 0.8451], ["O", "2i", 0.1663, 0.8118, 0.5722], ["O", "2i", 0.2779, 0.0107, 0.249], ["O", "2i", 0.3684, 0.1752, 0.9583], ["O", "2i", 0.4494, 0.4313, 0.664]], "relaxed_in": "r²SCAN", "starting_structure": "a calculated one from the Open Quantum Materials Database"}, "ground_state": {"method": "r²SCAN", "program": "our DFT code", "energy_above_hull_meV_per_atom": 0, "magnetic_order": "none"}, "notes_on_the_results": {"notes": ["VASP then ran HSE06 on five of the defect's structures and on the perfect cell, with the atoms held. Those are the states that were stable in r²SCAN or might become so, with any other spin that lay lowest in PBEsol but that neither of the two could hold, and the hybrid hasn't tested any other charge. The valence-band top is the perfect cell's highest level, moved by r²SCAN's step from its k-point to the true top, and the gap of 5.1 eV is HSE06's by our DFT code. These values leave out spin–orbit coupling, which narrows the ground state's gap by 0.07 eV.", "The study in r²SCAN has these doubts. The closed shell at a charge of +1 came out unstable beside a stable open one, from whose structure it wasn't started. So a lower form or spin of it may have been missed, and its energy and levels aren't settled. By this method a hole also traps itself in the perfect crystal, by 0.96 eV, so no more than the rest of its depth binds it to the defect. The hybrid ran only on its structures, so a level beside a charge of +1 isn't settled here either.", "As the Fermi level rises through the gap, the defect's charge seems to go from +2 to +1, then 0, then −1. (+2/+1) isn't settled, and came out 0.40 eV above the valence-band top and 4.66 eV below the conduction-band bottom. (+1/0) isn't settled, and came out 0.57 eV above the valence-band top and 4.49 eV below the conduction-band bottom. (0/−1) lies 0.97 eV above the valence-band top and 4.09 eV below the conduction-band bottom.", "Counting from the valence-band top, the study from r²SCAN's energies, in the same gap, has (+2/0) unsettled at 0.20 eV; (0/−1) at 1.48 eV. That study's energy at a charge of 0 isn't plain r²SCAN's, whose self-interaction tends to spread a carrier. The trapped hole's energy is taken from its orbital, as calculated in the same structure without that carrier. Not all of that study's levels are settled.", "At a charge of −1, it has 6 O at 1.90 to 2.14 Å, where W had 6 O at 1.83 to 2.08 Å. At a charge of 0, with one unpaired electron and 66% of the atoms' spin on one O, it has 6 O at 1.88 to 2.12 Å, where W had 6 O at 1.83 to 2.08 Å. At a charge of +1, it has 6 O at 1.90 to 2.07 Å, where W had 6 O at 1.83 to 2.08 Å, and lies 0.4 Å off the site, and two O have formed a bond of 1.55 Å. At a charge of +2, with one unpaired electron and 80% of the atoms' spin on two O, it has 6 O at 1.87 to 2.17 Å, where W had 6 O at 1.83 to 2.08 Å, and lies 0.5 Å off the site, and one O atom has moved 0.9 Å off its site, and two O have formed a bond of 1.39 Å.", "At a charge of +2, HSE06 leaves a force of 1.3 eV/Å, net of any in the perfect cell, on an atom, so that state might gain up to some tenths of an eV by relaxing. With self-interaction taken out, the study in r²SCAN traps a hole 1.48 eV from the valence-band top, at a charge of 0. Methods can differ by half an eV or more on such a carrier, even on one structure.", "The remaining notes are on the crystal's structure and ground state.", "Learned potentials relaxed some other structures of this formula and put them higher, and DFT didn't calculate them, so one may still be lower."]}, "run_times": {"this_property": ["Our DFT code, r²SCAN single point (20 atoms, 72 k-points): 14 s on 4 vCPUs (AMD EPYC).", "Our DFT code, HSE06 single point with band energies (20 atoms, 40 k-points, bands at 7 k-points): 95 s on 16 vCPUs (AMD EPYC).", "Our DFT code, r²SCAN single point with band energies (20 atoms, 120 k-points, bands at 4 k-points): 5 s on 16 vCPUs (AMD EPYC).", "Our DFT code, r²SCAN DFPT Γ-point phonons, permittivity and Born charges with their ground state (20 atoms, 72 k-points, further k-points of its own for the field's response): 46 s on 16 vCPUs (AMD EPYC).", "pydefect, finite-size charge corrections, 28 runs: 2 to 4 s each on 4 vCPUs, summing to 63 s.", "Its runs, timed or not, include those on the perfect crystal, and the semilocal search for the defect's structures."]}}